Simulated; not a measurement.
{"material": "amorphous Zr₀.₇Sc₀.₃O₁.₈₅ on 4H-SiC", "family": "amorphous insulators on GaN and silicon carbide", "design": {"channel": "4H-SiC", "host": "Zr", "guest": "Sc", "share": 0.3, "nitrogen": 0}, "what": "one periodic stack of amorphous Zr₀.₇Sc₀.₃O₁.₈₅ and 4H-SiC(0001), with two interfaces", "formula": "Sc10Zr23C120H24O73Si120", "method": "Quenched from the melt with the learned potential PET-MAD, and partly relaxed in r²SCAN with the channel's inner planes held. The barriers use this stack's line-up, HSE06 edges for the channel, and dielectric-dependent PBE0 edges for the vibrating glass. The channel is two mirrored halves, whose backs are capped with hydrogen and face each other across a gap.", "check_against_measurements": {"summary": "Barriers for holes were compared with 18 photoemission values from three groups, mostly of simple oxides on GaN. A change of insulator within one group's values was 0.63 eV off, against 1.03 eV for predicting no change, but among the metal oxides alone it was hardly better than predicting no change. Barriers for electrons failed the same check (1.6 eV off, no better than no change), and oxynitrides, the interface's own dipole and the other properties are unchecked.", "properties": {"barrier for holes": {"bar": "missed, with an error in a change of 0.63 eV, where 0.5 was allowed and predicting no change gives 1.03", "least_change_taken_as_resolved": "0.65 eV"}}, "failed": {"barrier for electrons": "an error in a change of 1.63 eV, against a bar of 0.50 and 1.60 for predicting no change"}}, "known_limit": "Against 12 measured cases on GaN and SiC, ten of this method's conduction edges were within about 0.8 eV, as often high as low. MgO's was about 3 eV too low, and that of an oxide of Al and Ti 1.5 eV too high. So a change in the barrier for electrons between insulators was no better than predicting none.", "caveats": ["By our own rule, a cell is partly crystallised if its cations' strongest Bragg peak is over half a perfect crystal's. Glassy ones have 0.15 to 0.4 of it, and some lie between.", "The hybrid's gaps of these glasses can miss those of real films by about 2 eV either way. Silica's is 9.9 eV against a measured 8.9 (Afanas'ev and Stesmans, 2000), and MgO's barriers on GaN are 2.3 eV for holes and 0.1 for electrons, against a measured 1.2 and 2.8 (Supardan and colleagues, 2019)."], "quench_ps": 13.8, "partly_crystallised": false, "strongest_bragg_peak_of_the_cations": 0.327, "barriers_ev": {"electrons": 0.707, "holes": 1.844}, "r2scan_gap_at_one_k_point_ev": 2.574, "largest_force_left_ev_angstrom": 0.073, "structure_from_learned_potential": {"lattice_angstrom": [[9.228, 5.328, 0.0], [-9.228, 5.328, 0.0], [0.0, 0.0, 43.628]], "sites_fractional": [["Si", 0.0038, 0.5084, 0.6279], ["Si", 0.1698, 0.8404, 0.6277], ["Si", 0.9988, 0.0062, 0.6278], ["Si", 0.1649, 0.3343, 0.6287], ["Si", 0.3325, 0.6717, 0.6264], ["Si", 0.3328, 0.1738, 0.6288], ["Si", 0.501, 0.5046, 0.6272], ["Si", 0.662, 0.8349, 0.6278], ["Si", 0.5016, 0.0079, 0.628], ["Si", 0.668, 0.3435, 0.6288], ["Si", 0.8349, 0.6775, 0.6289], ["Si", 0.8324, 0.1756, 0.6304], ["C", 0.1672, 0.6724, 0.613], ["C", 0.3348, 0.0076, 0.6141], ["C", 0.1661, 0.1703, 0.6137], ["C", 0.3322, 0.5025, 0.6141], ["C", 0.4991, 0.8387, 0.6133], ["C", 0.4999, 0.3376, 0.6138], ["C", 0.667, 0.6712, 0.6134], ["C", 0.8302, 0.0053, 0.6151], ["C", 0.6686, 0.1753, 0.6145], ["C", 0.8362, 0.5087, 0.6147], ["C", 0.0018, 0.8402, 0.6141], ["C", 0.0001, 0.3384, 0.6146], ["Si", 0.1665, 0.6674, 0.57], ["Si", 0.3336, 0.0016, 0.5706], ["Si", 0.1666, 0.1672, 0.5705], ["Si", 0.3328, 0.4999, 0.5705], ["Si", 0.5, 0.8344, 0.5702], ["Si", 0.4999, 0.3336, 0.5705], ["Si", 0.6669, 0.6673, 0.5703], ["Si", 0.8326, 0.0013, 0.571], ["Si", 0.6674, 0.1684, 0.5709], ["Si", 0.8338, 0.5015, 0.5708], ["Si", 0.0002, 0.8344, 0.5706], ["Si", 0.9996, 0.3338, 0.5709], ["C", 0.1667, 0.5, 0.5561], ["C", 0.3333, 0.8333, 0.5561], ["C", 0.1667, 1.0, 0.5561], ["C", 0.3333, 0.3333, 0.5561], ["C", 0.5, 0.6667, 0.5561], ["C", 0.5, 0.1667, 0.5561], ["C", 0.6667, 0.5, 0.5561], ["C", 0.8333, 0.8333, 0.5561], ["C", 0.6667, 1.0, 0.5561], ["C", 0.8333, 0.3333, 0.5561], ["C", 0.0, 0.6667, 0.5561], ["C", 0.0, 0.1667, 0.5561], ["Si", 0.1667, 0.5, 0.5127], ["Si", 0.3333, 0.8333, 0.5127], ["Si", 0.1667, 1.0, 0.5127], ["Si", 0.3333, 0.3333, 0.5127], ["Si", 0.5, 0.6667, 0.5127], ["Si", 0.5, 0.1667, 0.5127], ["Si", 0.6667, 0.5, 0.5127], ["Si", 0.8333, 0.8333, 0.5127], ["Si", 0.6667, 1.0, 0.5127], ["Si", 0.8333, 0.3333, 0.5127], ["Si", 0.0, 0.6667, 0.5127], ["Si", 0.0, 0.1667, 0.5127], ["C", 0.1667, 0.6667, 0.4983], ["C", 0.3333, 0.0, 0.4983], ["C", 0.1667, 0.1667, 0.4983], ["C", 0.3333, 0.5, 0.4983], ["C", 0.5, 0.8333, 0.4983], ["C", 0.5, 0.3333, 0.4983], ["C", 0.6667, 0.6667, 0.4983], ["C", 0.8333, 0.0, 0.4983], ["C", 0.6667, 0.1667, 0.4983], ["C", 0.8333, 0.5, 0.4983], ["C", 0.0, 0.8333, 0.4983], ["C", 0.0, 0.3333, 0.4983], ["Si", 0.1667, 0.6667, 0.455], ["Si", 0.3333, 0.0, 0.455], ["Si", 0.1667, 0.1667, 0.455], ["Si", 0.3333, 0.5, 0.455], ["Si", 0.5, 0.8333, 0.455], ["Si", 0.5, 0.3333, 0.455], ["Si", 0.6667, 0.6667, 0.455], ["Si", 0.8333, 0.0, 0.455], ["Si", 0.6667, 0.1667, 0.455], ["Si", 0.8333, 0.5, 0.455], ["Si", 0.0, 0.8333, 0.455], ["Si", 0.0, 0.3333, 0.455], ["C", 1.0, 0.5, 0.4407], ["C", 0.1667, 0.8333, 0.4407], ["C", 0.0, 0.0, 0.4407], ["C", 0.1667, 0.3333, 0.4407], ["C", 0.3333, 0.6667, 0.4407], ["C", 0.3333, 0.1667, 0.4407], ["C", 0.5, 0.5, 0.4407], ["C", 0.6667, 0.8333, 0.4407], ["C", 0.5, 1.0, 0.4407], ["C", 0.6667, 0.3333, 0.4407], ["C", 0.8333, 0.6667, 0.4407], ["C", 0.8333, 0.1667, 0.4407], ["Si", 1.0, 0.5, 0.3973], ["Si", 0.1667, 0.8333, 0.3973], ["Si", 0.0, 0.0, 0.3973], ["Si", 0.1667, 0.3333, 0.3973], ["Si", 0.3333, 0.6667, 0.3973], ["Si", 0.3333, 0.1667, 0.3973], ["Si", 0.5, 0.5, 0.3973], ["Si", 0.6667, 0.8333, 0.3973], ["Si", 0.5, 1.0, 0.3973], ["Si", 0.6667, 0.3333, 0.3973], ["Si", 0.8333, 0.6667, 0.3973], ["Si", 0.8333, 0.1667, 0.3973], ["C", 0.1667, 0.6667, 0.3828], ["C", 0.3333, 0.0, 0.3828], ["C", 0.1667, 0.1667, 0.3828], ["C", 0.3333, 0.5, 0.3828], ["C", 0.5, 0.8333, 0.3828], ["C", 0.5, 0.3333, 0.3828], ["C", 0.6667, 0.6667, 0.3828], ["C", 0.8333, 0.0, 0.3828], ["C", 0.6667, 0.1667, 0.3828], ["C", 0.8333, 0.5, 0.3828], ["C", 0.0, 0.8333, 0.3828], ["C", 0.0, 0.3333, 0.3828], ["H", 0.1667, 0.6667, 0.3583], ["H", 0.3333, 0.0, 0.3583], ["H", 0.1667, 0.1667, 0.3583], ["H", 0.3333, 0.5, 0.3583], ["H", 0.5, 0.8333, 0.3583], ["H", 0.5, 0.3333, 0.3583], ["H", 0.6667, 0.6667, 0.3583], ["H", 0.8333, 0.0, 0.3583], ["H", 0.6667, 0.1667, 0.3583], ["H", 0.8333, 0.5, 0.3583], ["H", 0.0, 0.8333, 0.3583], ["H", 0.0, 0.3333, 0.3583], ["Si", 0.9976, 0.4958, 0.9994], ["Si", 0.1642, 0.83, 0.9993], ["Si", 0.0002, 0.9957, 0.0], ["Si", 0.1608, 0.3269, 0.9991], ["Si", 0.3333, 0.6649, 0.0005], ["Si", 0.3327, 0.1678, 0.9996], ["Si", 0.4993, 0.4964, 0.0011], ["Si", 0.6635, 0.828, 0.0007], ["Si", 0.4978, 0.9942, 0.9999], ["Si", 0.6644, 0.3304, 0.9993], ["Si", 0.8332, 0.6651, 0.9992], ["Si", 0.8293, 0.1599, 0.0016], ["C", 0.1652, 0.6639, 0.0136], ["C", 0.3318, 0.9985, 0.0129], ["C", 0.1655, 0.1646, 0.0143], ["C", 0.3298, 0.4955, 0.0135], ["C", 0.4985, 0.8301, 0.0153], ["C", 0.4989, 0.3305, 0.0148], ["C", 0.6658, 0.6634, 0.0145], ["C", 0.832, 0.9947, 0.0144], ["C", 0.6633, 0.1628, 0.0141], ["C", 0.8318, 0.4973, 0.0136], ["C", 0.9998, 0.8302, 0.0145], ["C", 0.9969, 0.3292, 0.0144], ["Si", 0.1662, 0.6663, 0.0574], ["Si", 0.3329, 0.9998, 0.0572], ["Si", 0.1666, 0.1665, 0.0576], ["Si", 0.3324, 0.499, 0.0574], ["Si", 0.4997, 0.8329, 0.0581], ["Si", 0.4998, 0.3328, 0.0579], ["Si", 0.6668, 0.6662, 0.0578], ["Si", 0.8332, 0.999, 0.0578], ["Si", 0.6659, 0.1661, 0.0576], ["Si", 0.8331, 0.4996, 0.0573], ["Si", 0.0001, 0.8327, 0.0576], ["Si", 0.9997, 0.3328, 0.0577], ["C", 0.1667, 0.5, 0.072], ["C", 0.3333, 0.8333, 0.072], ["C", 0.1667, 1.0, 0.072], ["C", 0.3333, 0.3333, 0.072], ["C", 0.5, 0.6667, 0.072], ["C", 0.5, 0.1667, 0.072], ["C", 0.6667, 0.5, 0.072], ["C", 0.8333, 0.8333, 0.072], ["C", 0.6667, 1.0, 0.072], ["C", 0.8333, 0.3333, 0.072], ["C", 0.0, 0.6667, 0.072], ["C", 0.0, 0.1667, 0.072], ["Si", 0.1667, 0.5, 0.1154], ["Si", 0.3333, 0.8333, 0.1154], ["Si", 0.1667, 1.0, 0.1154], ["Si", 0.3333, 0.3333, 0.1154], ["Si", 0.5, 0.6667, 0.1154], ["Si", 0.5, 0.1667, 0.1154], ["Si", 0.6667, 0.5, 0.1154], ["Si", 0.8333, 0.8333, 0.1154], ["Si", 0.6667, 1.0, 0.1154], ["Si", 0.8333, 0.3333, 0.1154], ["Si", 0.0, 0.6667, 0.1154], ["Si", 0.0, 0.1667, 0.1154], ["C", 0.1667, 0.6667, 0.1299], ["C", 0.3333, 0.0, 0.1299], ["C", 0.1667, 0.1667, 0.1299], ["C", 0.3333, 0.5, 0.1299], ["C", 0.5, 0.8333, 0.1299], ["C", 0.5, 0.3333, 0.1299], ["C", 0.6667, 0.6667, 0.1299], ["C", 0.8333, 0.0, 0.1299], ["C", 0.6667, 0.1667, 0.1299], ["C", 0.8333, 0.5, 0.1299], ["C", 0.0, 0.8333, 0.1299], ["C", 0.0, 0.3333, 0.1299], ["Si", 0.1667, 0.6667, 0.1731], ["Si", 0.3333, 0.0, 0.1731], ["Si", 0.1667, 0.1667, 0.1731], ["Si", 0.3333, 0.5, 0.1731], ["Si", 0.5, 0.8333, 0.1731], ["Si", 0.5, 0.3333, 0.1731], ["Si", 0.6667, 0.6667, 0.1731], ["Si", 0.8333, 0.0, 0.1731], ["Si", 0.6667, 0.1667, 0.1731], ["Si", 0.8333, 0.5, 0.1731], ["Si", 0.0, 0.8333, 0.1731], ["Si", 0.0, 0.3333, 0.1731], ["C", 1.0, 0.5, 0.1874], ["C", 0.1667, 0.8333, 0.1874], ["C", 0.0, 0.0, 0.1874], ["C", 0.1667, 0.3333, 0.1874], ["C", 0.3333, 0.6667, 0.1874], ["C", 0.3333, 0.1667, 0.1874], ["C", 0.5, 0.5, 0.1874], ["C", 0.6667, 0.8333, 0.1874], ["C", 0.5, 1.0, 0.1874], ["C", 0.6667, 0.3333, 0.1874], ["C", 0.8333, 0.6667, 0.1874], ["C", 0.8333, 0.1667, 0.1874], ["Si", 1.0, 0.5, 0.2308], ["Si", 0.1667, 0.8333, 0.2308], ["Si", 0.0, 0.0, 0.2308], ["Si", 0.1667, 0.3333, 0.2308], ["Si", 0.3333, 0.6667, 0.2308], ["Si", 0.3333, 0.1667, 0.2308], ["Si", 0.5, 0.5, 0.2308], ["Si", 0.6667, 0.8333, 0.2308], ["Si", 0.5, 1.0, 0.2308], ["Si", 0.6667, 0.3333, 0.2308], ["Si", 0.8333, 0.6667, 0.2308], ["Si", 0.8333, 0.1667, 0.2308], ["C", 0.1667, 0.6667, 0.2453], ["C", 0.3333, 0.0, 0.2453], ["C", 0.1667, 0.1667, 0.2453], ["C", 0.3333, 0.5, 0.2453], ["C", 0.5, 0.8333, 0.2453], ["C", 0.5, 0.3333, 0.2453], ["C", 0.6667, 0.6667, 0.2453], ["C", 0.8333, 0.0, 0.2453], ["C", 0.6667, 0.1667, 0.2453], ["C", 0.8333, 0.5, 0.2453], ["C", 0.0, 0.8333, 0.2453], ["C", 0.0, 0.3333, 0.2453], ["H", 0.1667, 0.6667, 0.2698], ["H", 0.3333, 0.0, 0.2698], ["H", 0.1667, 0.1667, 0.2698], ["H", 0.3333, 0.5, 0.2698], ["H", 0.5, 0.8333, 0.2698], ["H", 0.5, 0.3333, 0.2698], ["H", 0.6667, 0.6667, 0.2698], ["H", 0.8333, 0.0, 0.2698], ["H", 0.6667, 0.1667, 0.2698], ["H", 0.8333, 0.5, 0.2698], ["H", 0.0, 0.8333, 0.2698], ["H", 0.0, 0.3333, 0.2698], ["O", 0.3306, 0.1905, 0.6666], ["O", 0.1405, 0.403, 0.8542], ["O", 0.3238, 0.6392, 0.9047], ["Zr", 0.2282, 0.7421, 0.6986], ["O", 0.0056, 0.944, 0.7222], ["O", 0.7964, 0.8844, 0.7812], ["Sc", 0.3378, 0.1587, 0.7701], ["O", 0.1381, 0.4525, 0.7903], ["O", 0.9871, 0.8571, 0.8345], ["Zr", 0.3126, 0.8028, 0.9304], ["Zr", 0.4575, 0.2799, 0.8619], ["Zr", 0.2741, 0.4788, 0.7541], ["O", 0.5792, 0.2181, 0.7199], ["O", 0.9979, 0.4834, 0.9619], ["Zr", 0.9849, 0.5203, 0.7981], ["O", 0.6693, 0.4266, 0.8412], ["O", 0.6464, 0.7364, 0.7231], ["O", 0.1511, 0.3188, 0.6664], ["O", 0.4436, 0.8422, 0.7144], ["Zr", 0.6371, 0.8715, 0.7567], ["O", 0.096, 0.2656, 0.7259], ["O", 0.6475, 0.8167, 0.6654], ["O", 0.6511, 0.3264, 0.9621], ["O", 0.9751, 0.4223, 0.8953], ["O", 0.5517, 0.3053, 0.7833], ["O", 0.0592, 0.9513, 0.9059], ["Zr", 0.6112, 0.1483, 0.8028], ["O", 0.7703, 0.2334, 0.848], ["Zr", 0.9362, 0.2146, 0.8662], ["O", 0.8417, 0.6203, 0.8974], ["O", 0.7624, 0.0067, 0.7175], ["O", 0.3214, 0.1777, 0.725], ["O", 0.8111, 0.3215, 0.7865], ["O", 0.5012, 0.5076, 0.6652], ["O", 0.431, 0.4375, 0.8379], ["O", 0.3442, 0.6731, 0.9626], ["Zr", 0.5143, 0.3461, 0.9324], ["O", 0.3826, 0.0094, 0.7928], ["Sc", 0.37, 0.7962, 0.8071], ["Sc", 0.6385, 0.5236, 0.808], ["O", 0.5778, 0.9493, 0.8194], ["O", 0.67, 0.3677, 0.6661], ["O", 0.0144, 0.5187, 0.6665], ["O", 0.4957, 0.9766, 0.9622], ["O", 0.1655, 0.8247, 0.9609], ["O", 0.6126, 0.8045, 0.9049], ["O", 0.0546, 0.2211, 0.9062], ["Zr", 0.843, 0.9136, 0.8264], ["O", 0.1404, 0.3101, 0.9611], ["O", 0.2491, 0.8087, 0.8432], ["Zr", 0.143, 0.1313, 0.7013], ["O", 0.5116, 0.0175, 0.665], ["O", 0.5013, 0.494, 0.9633], ["O", 0.3717, 0.6639, 0.8419], ["Zr", 0.0117, 0.3515, 0.6971], ["O", 0.3317, 0.6735, 0.6642], ["Sc", 0.86, 0.5499, 0.6935], ["Zr", 0.615, 0.0615, 0.705], ["O", 0.8383, 0.6952, 0.6666], ["O", 0.1302, 0.7275, 0.7852], ["O", 0.4919, 0.1238, 0.8458], ["Zr", 0.6567, 0.9793, 0.9322], ["O", 0.4792, 0.9547, 0.9049], ["O", 0.3, 0.331, 0.7787], ["O", 0.6728, 0.7009, 0.8327], ["Zr", 0.1934, 0.9466, 0.8236], ["O", 0.1362, 0.9881, 0.7804], ["O", 0.0453, 0.7064, 0.7204], ["O", 0.7844, 0.9949, 0.8617], ["O", 0.0037, 0.1493, 0.8269], ["O", 0.8349, 0.1941, 0.6686], ["Zr", 0.2088, 0.3198, 0.821], ["O", 0.1838, 0.8392, 0.6649], ["O", 0.7812, 0.1528, 0.9063], ["O", 0.6192, 0.3148, 0.8967], ["Sc", 0.4911, 0.6387, 0.933], ["O", 0.8423, 0.6754, 0.9622], ["Zr", 0.9683, 0.3156, 0.9351], ["Sc", 0.6066, 0.0333, 0.8656], ["O", 0.6879, 0.4981, 0.7197], ["O", 0.0114, 0.9943, 0.9628], ["Sc", 0.8231, 0.8689, 0.6961], ["O", 0.9863, 0.5481, 0.8424], ["Zr", 0.4756, 0.6497, 0.6948], ["Zr", 0.5018, 0.3434, 0.6987], ["O", 0.5085, 0.5042, 0.9023], ["O", 0.4273, 0.6882, 0.7704], ["Sc", 0.7219, 0.3764, 0.7512], ["O", 0.1394, 0.7312, 0.9036], ["O", 0.2059, 0.55, 0.716], ["O", 0.3402, 0.2167, 0.903], ["O", 0.6173, 0.0491, 0.7602], ["Sc", 0.008, 0.7985, 0.7593], ["Zr", 0.1516, 0.1308, 0.9295], ["Zr", 0.9823, 0.7634, 0.9263], ["O", 0.8817, 0.3967, 0.721], ["Sc", 0.5191, 0.6369, 0.8649], ["O", 0.8326, 0.5854, 0.7798], ["Zr", 0.1885, 0.6146, 0.8683], ["Zr", 0.8123, 0.4501, 0.8751], ["O", 0.9946, 0.0113, 0.6655], ["O", 0.3352, 0.1856, 0.9615], ["O", 0.8209, 0.1488, 0.9635], ["O", 0.2645, 0.1607, 0.8352], ["O", 0.4094, 0.4654, 0.7201], ["O", 0.6518, 0.8229, 0.9631]]}, "structure_after_r2scan": {"lattice_angstrom": [[9.228, 5.328, 0.0], [-9.228, 5.328, 0.0], [0.0, 0.0, 43.628]], "sites_fractional": [["Si", 0.0042, 0.506, 0.6281], ["Si", 0.1702, 0.8381, 0.6281], ["Si", 0.9994, 0.0042, 0.6274], ["Si", 0.1654, 0.3326, 0.6285], ["Si", 0.3325, 0.6695, 0.6265], ["Si", 0.3325, 0.1713, 0.6286], ["Si", 0.5011, 0.5024, 0.6272], ["Si", 0.6613, 0.8324, 0.6275], ["Si", 0.5019, 0.0056, 0.6281], ["Si", 0.6675, 0.3402, 0.6288], ["Si", 0.8348, 0.6745, 0.6287], ["Si", 0.8326, 0.1728, 0.6302], ["C", 0.1672, 0.6703, 0.6131], ["C", 0.3348, 0.0054, 0.6142], ["C", 0.1663, 0.1687, 0.6134], ["C", 0.3327, 0.501, 0.614], ["C", 0.4988, 0.8368, 0.6132], ["C", 0.4999, 0.3357, 0.6138], ["C", 0.6671, 0.6691, 0.6133], ["C", 0.8303, 0.003, 0.615], ["C", 0.6685, 0.173, 0.6144], ["C", 0.8362, 0.506, 0.6148], ["C", 0.0021, 0.838, 0.6141], ["C", 0.0004, 0.3366, 0.6146], ["Si", 0.1665, 0.6671, 0.5701], ["Si", 0.3336, 0.0011, 0.5707], ["Si", 0.1667, 0.1669, 0.5704], ["Si", 0.3329, 0.4996, 0.5705], ["Si", 0.4998, 0.8341, 0.5702], ["Si", 0.4998, 0.3332, 0.5705], ["Si", 0.6669, 0.6669, 0.5703], ["Si", 0.8324, 0.0007, 0.571], ["Si", 0.6673, 0.168, 0.5709], ["Si", 0.8339, 0.501, 0.5709], ["Si", 0.0004, 0.8339, 0.5706], ["Si", 0.9997, 0.3336, 0.5709], ["C", 0.1667, 0.5, 0.5561], ["C", 0.3333, 0.8333, 0.5561], ["C", 0.1667, 1.0, 0.5561], ["C", 0.3333, 0.3333, 0.5561], ["C", 0.5, 0.6667, 0.5561], ["C", 0.5, 0.1667, 0.5561], ["C", 0.6667, 0.5, 0.5561], ["C", 0.8333, 0.8333, 0.5561], ["C", 0.6667, 1.0, 0.5561], ["C", 0.8333, 0.3333, 0.5561], ["C", 0.0, 0.6667, 0.5561], ["C", 0.0, 0.1667, 0.5561], ["Si", 0.1667, 0.5, 0.5127], ["Si", 0.3333, 0.8333, 0.5127], ["Si", 0.1667, 1.0, 0.5127], ["Si", 0.3333, 0.3333, 0.5127], ["Si", 0.5, 0.6667, 0.5127], ["Si", 0.5, 0.1667, 0.5127], ["Si", 0.6667, 0.5, 0.5127], ["Si", 0.8333, 0.8333, 0.5127], ["Si", 0.6667, 1.0, 0.5127], ["Si", 0.8333, 0.3333, 0.5127], ["Si", 0.0, 0.6667, 0.5127], ["Si", 0.0, 0.1667, 0.5127], ["C", 0.1667, 0.6667, 0.4983], ["C", 0.3333, 0.0, 0.4983], ["C", 0.1667, 0.1667, 0.4983], ["C", 0.3333, 0.5, 0.4983], ["C", 0.5, 0.8333, 0.4983], ["C", 0.5, 0.3333, 0.4983], ["C", 0.6667, 0.6667, 0.4983], ["C", 0.8333, 0.0, 0.4983], ["C", 0.6667, 0.1667, 0.4983], ["C", 0.8333, 0.5, 0.4983], ["C", 0.0, 0.8333, 0.4983], ["C", 0.0, 0.3333, 0.4983], ["Si", 0.1667, 0.6667, 0.455], ["Si", 0.3333, 0.0, 0.455], ["Si", 0.1667, 0.1667, 0.455], ["Si", 0.3333, 0.5, 0.455], ["Si", 0.5, 0.8333, 0.455], ["Si", 0.5, 0.3333, 0.455], ["Si", 0.6667, 0.6667, 0.455], ["Si", 0.8333, 0.0, 0.455], ["Si", 0.6667, 0.1667, 0.455], ["Si", 0.8333, 0.5, 0.455], ["Si", 0.0, 0.8333, 0.455], ["Si", 0.0, 0.3333, 0.455], ["C", 1.0, 0.5, 0.4407], ["C", 0.1667, 0.8333, 0.4407], ["C", 0.0, 0.0, 0.4407], ["C", 0.1667, 0.3333, 0.4407], ["C", 0.3333, 0.6667, 0.4407], ["C", 0.3333, 0.1667, 0.4407], ["C", 0.5, 0.5, 0.4407], ["C", 0.6667, 0.8333, 0.4407], ["C", 0.5, 1.0, 0.4407], ["C", 0.6667, 0.3333, 0.4407], ["C", 0.8333, 0.6667, 0.4407], ["C", 0.8333, 0.1667, 0.4407], ["Si", 1.0, 0.5, 0.3973], ["Si", 0.1667, 0.8333, 0.3973], ["Si", 0.0, 0.0, 0.3973], ["Si", 0.1667, 0.3333, 0.3973], ["Si", 0.3333, 0.6667, 0.3973], ["Si", 0.3333, 0.1667, 0.3973], ["Si", 0.5, 0.5, 0.3973], ["Si", 0.6667, 0.8333, 0.3973], ["Si", 0.5, 1.0, 0.3973], ["Si", 0.6667, 0.3333, 0.3973], ["Si", 0.8333, 0.6667, 0.3973], ["Si", 0.8333, 0.1667, 0.3973], ["C", 0.1667, 0.6667, 0.3828], ["C", 0.3333, 0.0, 0.3828], ["C", 0.1667, 0.1667, 0.3828], ["C", 0.3333, 0.5, 0.3828], ["C", 0.5, 0.8333, 0.3828], ["C", 0.5, 0.3333, 0.3828], ["C", 0.6667, 0.6667, 0.3828], ["C", 0.8333, 0.0, 0.3828], ["C", 0.6667, 0.1667, 0.3828], ["C", 0.8333, 0.5, 0.3828], ["C", 0.0, 0.8333, 0.3828], ["C", 0.0, 0.3333, 0.3828], ["H", 0.1667, 0.6667, 0.3583], ["H", 0.3333, 0.0, 0.3583], ["H", 0.1667, 0.1667, 0.3583], ["H", 0.3333, 0.5, 0.3583], ["H", 0.5, 0.8333, 0.3583], ["H", 0.5, 0.3333, 0.3583], ["H", 0.6667, 0.6667, 0.3583], ["H", 0.8333, 0.0, 0.3583], ["H", 0.6667, 0.1667, 0.3583], ["H", 0.8333, 0.5, 0.3583], ["H", 0.0, 0.8333, 0.3583], ["H", 0.0, 0.3333, 0.3583], ["Si", 0.998, 0.4941, 0.9988], ["Si", 0.1652, 0.8284, 0.9987], ["Si", 0.0007, 0.9969, 0.0004], ["Si", 0.1633, 0.3273, 0.9993], ["Si", 0.335, 0.6641, 0.0006], ["Si", 0.3332, 0.1662, 0.9997], ["Si", 0.5, 0.4946, 0.0011], ["Si", 0.6646, 0.8274, 0.001], ["Si", 0.4986, 0.9935, 1.0], ["Si", 0.6649, 0.3297, 0.9994], ["Si", 0.8345, 0.6645, 0.999], ["Si", 0.83, 0.16, 0.0017], ["C", 0.1657, 0.6624, 0.0133], ["C", 0.3321, 0.997, 0.0128], ["C", 0.167, 0.1646, 0.0145], ["C", 0.3315, 0.4954, 0.0137], ["C", 0.4995, 0.8297, 0.0155], ["C", 0.4993, 0.3293, 0.0149], ["C", 0.6669, 0.6625, 0.0143], ["C", 0.8324, 0.9949, 0.0146], ["C", 0.6641, 0.1625, 0.0141], ["C", 0.833, 0.4967, 0.0134], ["C", 0.0009, 0.8302, 0.014], ["C", 0.998, 0.3288, 0.0143], ["Si", 0.1661, 0.6659, 0.0572], ["Si", 0.3328, 0.9994, 0.0571], ["Si", 0.167, 0.1666, 0.0576], ["Si", 0.3327, 0.4989, 0.0574], ["Si", 0.4999, 0.8328, 0.0581], ["Si", 0.4998, 0.3325, 0.0578], ["Si", 0.667, 0.6659, 0.0576], ["Si", 0.8332, 0.9989, 0.0578], ["Si", 0.6659, 0.166, 0.0576], ["Si", 0.8333, 0.4995, 0.0571], ["Si", 0.0004, 0.8326, 0.0574], ["Si", 0.9997, 0.3327, 0.0576], ["C", 0.1667, 0.5, 0.072], ["C", 0.3333, 0.8333, 0.072], ["C", 0.1667, 1.0, 0.072], ["C", 0.3333, 0.3333, 0.072], ["C", 0.5, 0.6667, 0.072], ["C", 0.5, 0.1667, 0.072], ["C", 0.6667, 0.5, 0.072], ["C", 0.8333, 0.8333, 0.072], ["C", 0.6667, 1.0, 0.072], ["C", 0.8333, 0.3333, 0.072], ["C", 0.0, 0.6667, 0.072], ["C", 0.0, 0.1667, 0.072], ["Si", 0.1667, 0.5, 0.1154], ["Si", 0.3333, 0.8333, 0.1154], ["Si", 0.1667, 1.0, 0.1154], ["Si", 0.3333, 0.3333, 0.1154], ["Si", 0.5, 0.6667, 0.1154], ["Si", 0.5, 0.1667, 0.1154], ["Si", 0.6667, 0.5, 0.1154], ["Si", 0.8333, 0.8333, 0.1154], ["Si", 0.6667, 1.0, 0.1154], ["Si", 0.8333, 0.3333, 0.1154], ["Si", 0.0, 0.6667, 0.1154], ["Si", 0.0, 0.1667, 0.1154], ["C", 0.1667, 0.6667, 0.1299], ["C", 0.3333, 0.0, 0.1299], ["C", 0.1667, 0.1667, 0.1299], ["C", 0.3333, 0.5, 0.1299], ["C", 0.5, 0.8333, 0.1299], ["C", 0.5, 0.3333, 0.1299], ["C", 0.6667, 0.6667, 0.1299], ["C", 0.8333, 0.0, 0.1299], ["C", 0.6667, 0.1667, 0.1299], ["C", 0.8333, 0.5, 0.1299], ["C", 0.0, 0.8333, 0.1299], ["C", 0.0, 0.3333, 0.1299], ["Si", 0.1667, 0.6667, 0.1731], ["Si", 0.3333, 0.0, 0.1731], ["Si", 0.1667, 0.1667, 0.1731], ["Si", 0.3333, 0.5, 0.1731], ["Si", 0.5, 0.8333, 0.1731], ["Si", 0.5, 0.3333, 0.1731], ["Si", 0.6667, 0.6667, 0.1731], ["Si", 0.8333, 0.0, 0.1731], ["Si", 0.6667, 0.1667, 0.1731], ["Si", 0.8333, 0.5, 0.1731], ["Si", 0.0, 0.8333, 0.1731], ["Si", 0.0, 0.3333, 0.1731], ["C", 1.0, 0.5, 0.1874], ["C", 0.1667, 0.8333, 0.1874], ["C", 0.0, 0.0, 0.1874], ["C", 0.1667, 0.3333, 0.1874], ["C", 0.3333, 0.6667, 0.1874], ["C", 0.3333, 0.1667, 0.1874], ["C", 0.5, 0.5, 0.1874], ["C", 0.6667, 0.8333, 0.1874], ["C", 0.5, 1.0, 0.1874], ["C", 0.6667, 0.3333, 0.1874], ["C", 0.8333, 0.6667, 0.1874], ["C", 0.8333, 0.1667, 0.1874], ["Si", 1.0, 0.5, 0.2308], ["Si", 0.1667, 0.8333, 0.2308], ["Si", 0.0, 0.0, 0.2308], ["Si", 0.1667, 0.3333, 0.2308], ["Si", 0.3333, 0.6667, 0.2308], ["Si", 0.3333, 0.1667, 0.2308], ["Si", 0.5, 0.5, 0.2308], ["Si", 0.6667, 0.8333, 0.2308], ["Si", 0.5, 1.0, 0.2308], ["Si", 0.6667, 0.3333, 0.2308], ["Si", 0.8333, 0.6667, 0.2308], ["Si", 0.8333, 0.1667, 0.2308], ["C", 0.1667, 0.6667, 0.2453], ["C", 0.3333, 0.0, 0.2453], ["C", 0.1667, 0.1667, 0.2453], ["C", 0.3333, 0.5, 0.2453], ["C", 0.5, 0.8333, 0.2453], ["C", 0.5, 0.3333, 0.2453], ["C", 0.6667, 0.6667, 0.2453], ["C", 0.8333, 0.0, 0.2453], ["C", 0.6667, 0.1667, 0.2453], ["C", 0.8333, 0.5, 0.2453], ["C", 0.0, 0.8333, 0.2453], ["C", 0.0, 0.3333, 0.2453], ["H", 0.1667, 0.6667, 0.2698], ["H", 0.3333, 0.0, 0.2698], ["H", 0.1667, 0.1667, 0.2698], ["H", 0.3333, 0.5, 0.2698], ["H", 0.5, 0.8333, 0.2698], ["H", 0.5, 0.3333, 0.2698], ["H", 0.6667, 0.6667, 0.2698], ["H", 0.8333, 0.0, 0.2698], ["H", 0.6667, 0.1667, 0.2698], ["H", 0.8333, 0.5, 0.2698], ["H", 0.0, 0.8333, 0.2698], ["H", 0.0, 0.3333, 0.2698], ["O", 0.3297, 0.1851, 0.6665], ["O", 0.1519, 0.3822, 0.8536], ["O", 0.3274, 0.6264, 0.9055], ["Zr", 0.2234, 0.7329, 0.6987], ["O", 0.0045, 0.9359, 0.7209], ["O", 0.8157, 0.858, 0.7783], ["Sc", 0.3449, 0.1417, 0.7698], ["O", 0.1502, 0.4649, 0.7891], ["O", 0.9972, 0.8452, 0.8349], ["Zr", 0.3148, 0.7944, 0.93], ["Zr", 0.4611, 0.2436, 0.8612], ["Zr", 0.2751, 0.4659, 0.7541], ["O", 0.5757, 0.2025, 0.7203], ["O", 0.9971, 0.4788, 0.961], ["Zr", 0.9841, 0.5103, 0.7977], ["O", 0.6716, 0.3935, 0.8404], ["O", 0.6503, 0.725, 0.7214], ["O", 0.153, 0.3162, 0.6661], ["O", 0.4424, 0.8324, 0.7142], ["Zr", 0.6529, 0.8587, 0.756], ["O", 0.0979, 0.2592, 0.7259], ["O", 0.6447, 0.8127, 0.6651], ["O", 0.6519, 0.3248, 0.9622], ["O", 0.9878, 0.4063, 0.8945], ["O", 0.5548, 0.2819, 0.7839], ["O", 0.0574, 0.9265, 0.9077], ["Zr", 0.6217, 0.1288, 0.8027], ["O", 0.7801, 0.2096, 0.8478], ["Zr", 0.9481, 0.1946, 0.866], ["O", 0.8411, 0.5892, 0.8966], ["O", 0.7651, 0.9947, 0.7168], ["O", 0.3219, 0.1709, 0.725], ["O", 0.817, 0.3063, 0.7864], ["O", 0.5011, 0.503, 0.6652], ["O", 0.4389, 0.4116, 0.8399], ["O", 0.348, 0.6709, 0.9628], ["Zr", 0.5151, 0.3375, 0.932], ["O", 0.3922, 0.9869, 0.7919], ["Sc", 0.3971, 0.7722, 0.8087], ["Sc", 0.6372, 0.4953, 0.8081], ["O", 0.6014, 0.9282, 0.8183], ["O", 0.6692, 0.3617, 0.6662], ["O", 0.016, 0.5152, 0.6667], ["O", 0.4965, 0.975, 0.9623], ["O", 0.1674, 0.8191, 0.9602], ["O", 0.6155, 0.8036, 0.9046], ["O", 0.058, 0.2037, 0.9069], ["Zr", 0.8516, 0.8947, 0.8254], ["O", 0.147, 0.3138, 0.9614], ["O", 0.2506, 0.7723, 0.8398], ["Zr", 0.145, 0.1249, 0.701], ["O", 0.5124, 0.014, 0.6651], ["O", 0.5007, 0.4877, 0.9634], ["O", 0.3893, 0.6456, 0.8439], ["Zr", 0.0134, 0.3443, 0.6966], ["O", 0.3292, 0.6667, 0.6641], ["Sc", 0.8581, 0.5406, 0.6936], ["Zr", 0.6139, 0.0474, 0.705], ["O", 0.8376, 0.6884, 0.6665], ["O", 0.1039, 0.7246, 0.7861], ["O", 0.5031, 0.0914, 0.846], ["Zr", 0.6586, 0.9772, 0.9334], ["O", 0.482, 0.9462, 0.9049], ["O", 0.3069, 0.3212, 0.7789], ["O", 0.6831, 0.6797, 0.8321], ["Zr", 0.1927, 0.9066, 0.8184], ["O", 0.142, 0.9797, 0.7777], ["O", 0.0398, 0.6954, 0.7204], ["O", 0.8007, 0.9744, 0.8619], ["O", 0.0142, 0.1291, 0.8262], ["O", 0.8367, 0.1893, 0.6684], ["Zr", 0.2226, 0.2934, 0.8218], ["O", 0.183, 0.835, 0.6653], ["O", 0.7866, 0.138, 0.9052], ["O", 0.6182, 0.2952, 0.8969], ["Sc", 0.4971, 0.6359, 0.9336], ["O", 0.8448, 0.6722, 0.9618], ["Zr", 0.9786, 0.3089, 0.9355], ["Sc", 0.6201, 0.0061, 0.8664], ["O", 0.6872, 0.4846, 0.7203], ["O", 0.0103, 0.0023, 0.9634], ["Sc", 0.8242, 0.8595, 0.6937], ["O", 0.988, 0.5241, 0.8423], ["Zr", 0.4722, 0.6413, 0.6946], ["Zr", 0.5023, 0.3347, 0.6987], ["O", 0.5211, 0.5016, 0.9043], ["O", 0.4437, 0.6768, 0.7702], ["Sc", 0.7232, 0.3607, 0.7512], ["O", 0.143, 0.7128, 0.9026], ["O", 0.2108, 0.5438, 0.7161], ["O", 0.3427, 0.2025, 0.9018], ["O", 0.6305, 0.0349, 0.7606], ["Sc", 0.9898, 0.795, 0.7583], ["Zr", 0.1527, 0.1109, 0.9293], ["Zr", 0.9798, 0.7334, 0.9253], ["O", 0.8822, 0.3868, 0.7207], ["Sc", 0.5365, 0.619, 0.8657], ["O", 0.8178, 0.5577, 0.7798], ["Zr", 0.1942, 0.5912, 0.8683], ["Zr", 0.8133, 0.4181, 0.8744], ["O", 0.9956, 0.0086, 0.665], ["O", 0.3355, 0.1795, 0.9614], ["O", 0.8222, 0.15, 0.9636], ["O", 0.2775, 0.1339, 0.8313], ["O", 0.412, 0.4577, 0.7198], ["O", 0.6544, 0.8213, 0.9634]]}, "definitions": "The barrier for holes is the channel's valence edge less the insulator's, and that for electrons is the insulator's conduction edge less the channel's. By our own rule, the glass's valence edge passes over one filled level for every 20 anions, which in oxides usually puts it 0.2 to 0.7 eV under the highest, and with nitrogen can put it further. Its conduction edge passes over up to as many empty levels that are spread over fewer than ten atoms.", "run_times": ["r²SCAN and HSE06 on the channel's crystal (8 atoms): 8 s on 16 vCPUs (Intel Xeon).", "melt, quench and vibrations of the glass with PET-MAD, 6 runs (97 atoms): 780 to 2,124 s each on 4 vCPUs (AMD EPYC, Intel Xeon).", "r²SCAN relaxation of the glass in the DFT code, 6 runs (97 atoms): 97 to 454 s each on 16 vCPUs (Intel Xeon).", "levels of the glass in the DFT code, once with HSE06 and twice with dielectric-dependent PBE0, 6 runs (97 atoms): 196 to 343 s each on 16 vCPUs (AMD EPYC, Intel Xeon).", "melt and quench of the insulator on the channel with PET-MAD, 10 runs (274 atoms): 585 to 1,461 s each on 16 vCPUs (AMD EPYC, Intel Xeon).", "r²SCAN relaxation of the stack in the DFT code, 10 runs (370 atoms): 207 to 646 s each on 16 vCPUs (AMD EPYC, Intel Xeon)."]}